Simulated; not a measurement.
{"formula": "ZrZnIn", "space_group": "Amm2", "property": "Bader charges", "method": {"name": "r²SCAN, with Bader's analysis of the density", "program": "our DFT code", "known_error": "In our tests on over 100 crystals, our DFT code's and VASP's mean charges of an element differed by 0.01 e in the median, and by about 0.3 e at most, in perchlorates, where our DFT code's match a calculation with all the electrons."}, "notes": ["Sites are numbered by element in the order of the structure's list, and are given only where an element's atoms differ by 0.05 e or more.", "A Bader charge is not an oxidation state: in a salt it's usually smaller, and in an alloy it also counts how the atoms share the space.", "Our own script averages the atoms' charges, and gives any maximum of the density on a bond between two like atoms of a non-metal or metalloid to those atoms.", "Electrons between the atoms, as in an electride, count as an atom's unless the density has a maximum there."], "structure": {"cell": {"a": 4.356, "b": 4.11, "c": 13.188}, "sites": [["Zr", "2a", 0, 0, 0], ["Zr", "2a", 0, 0, 0.3151], ["Zn", "2a", 0, 0, 0.6523], ["Zn", "2b", 0.5, 0, 0.4861], ["In", "2b", 0.5, 0, 0.1541], ["In", "2b", 0.5, 0, 0.8361]], "relaxed_in": "r²SCAN", "starting_structure": "a calculated one from the Alexandria database"}, "values": {"mean_charges_e": {"Zr": 1.11, "Zn": -0.53, "In": -0.58}, "charges_of_unlike_sites_e": {"Zn1": -0.47, "Zn2": -0.58, "In1": -0.44, "In2": -0.73}, "mean_basin_volumes_Å3": {"Zr": 17.0, "Zn": 18.6, "In": 23.5}}, "ground_state": {"method": "r²SCAN", "program": "our DFT code", "energy_above_hull_meV_per_atom": 43, "magnetic_order": "none"}, "notes_on_the_results": {"notes": ["The remaining notes are on the crystal's structure and ground state.", "Another structure of this formula, one from OQMD in space group Cmmm, lies 15 meV per atom below the crystal."]}, "run_times": {"this_property": ["Our DFT code, r²SCAN single point with Bader charges (6 atoms, 768 k-points): 41 s on 4 vCPUs (Intel Xeon)."]}}